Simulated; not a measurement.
{"formula": "Rh2SiAs", "space_group": "Pmc2_1", "property": "optical response and colour of a metal", "method": {"name": "r²SCAN", "program": "dft", "known_error": "In our tests on 21 metals, its reflectance near 633 nm missed the measured one by 4 percentage points in the median, but by 19 to 28 in copper, TiN and AuAl₂, and in an earlier test by 38 in VN."}, "notes": ["The spectrum is that of independent particles, without local fields or spin–orbit coupling. The free electrons' damping isn't calculated, but taken as 0.1 eV. The transitions between bands are smeared by 0.1 eV, and their lifetimes, which would smooth peaks and dips, are left out.", "A reflectance is a flat surface's at normal incidence, and the colour is that of its mirror reflection in daylight. They and ε are means over polarisations. The film is free-standing and has that mean ε, and the sunlight is AM1.5G. The sphere is far smaller than the wavelength, and a value for a range is a mean over photon energy.", "The lowest plasmon is taken as the first energy at which ε₁ rises through zero with an ε₂ under 2, or under 5 if that zero is sharp. The strongest peak of energy loss can lie far higher. Over 8 eV ε₁ often grazes zero, so the plasmon can be many eV wide, and another zero could have counted. Its energy hasn't been tested against measurement."], "values": {"unscreened_plasma_energy_of_free_electrons_eV": 3.72, "least_unscreened_plasma_energy_over_polarisations_eV": 2.77, "polarisation_of_plasmon_and_onset": "along a", "lowest_plasmon_eV": 21.06, "interband_onset_eV": null, "reflectance_percent": {"450 nm": 47, "550 nm": 50, "633 nm": 48, "650 nm": 49}, "permittivity_at_633_nm": {"ε1": 14, "ε2": 18}, "interband_ε2": {"0.5 eV": 3.7, "0.75 eV": 5.7, "1 eV": 8.8, "1.25 eV": 11, "1.5 eV": 16, "2 eV": 18, "3 eV": 15, "5 eV": 12}, "colour_CIELAB": {"L*": 75, "a*": -2, "b*": 1, "C*": 3}, "sunlight_absorbed_by_an_opaque_piece_percent": 53, "daylight_through_a_10_nm_film_percent": 22, "width_of_hyperbolic_range_eV": 0.11, "absorption_of_a_small_sphere_in_water_um2_per_um3": {"400 to 700 nm": 9.8, "700 to 1350 nm": 3.2}, "mean_interband_ε2_from_800_to_2500_nm": 9.1}, "structure": {"cell": {"a": 3.516, "b": 6.103, "c": 5.488}, "sites": [["Rh", "2a", 0, 0.0546, 0], ["Rh", "2b", 0.5, 0.4552, 0.0038], ["Si", "2a", 0, 0.3335, 0.6966], ["As", "2b", 0.5, 0.1725, 0.3187]], "relaxed_in": "r²SCAN", "starting_structure": "a calculated one from the Open Quantum Materials Database"}, "ground_state": {"method": "r²SCAN", "program": "dft", "energy_above_hull_meV_per_atom": 44, "magnetic_order": "none"}, "notes_on_the_results": {"notes": ["The free electrons' plasma energy is 3.72 eV (4.9 along a, 3.2 along b and 2.8 along c). The plasmon is given for light polarised along a, where the crystal conducts best. That polarisation's ε₁ first rises through zero at 0.94 eV, but with an ε₂ of 10 that is too damped to count as a plasmon. The lowest zero that is sharp, or has little loss, is the plasmon at 21.06 eV.", "Up to 8 eV, the mean ε₂ of the transitions between bands has a local peak of 21 at 2.3 eV. For light polarised along a, the ε₂ of the transitions between bands is already over 1 at 0.3 eV, the lowest energy that is looked at, so no onset is given. A clear window, in which it stays under 1 just above the plasmon, is looked for only where the plasmon lies under 5 eV.", "At 633 nm, depending on the polarisation, it reflects 47% along a, 53% along b and 44% along c, a contrast of 8 points by the unrounded values.", "Between 0.5 and 5 eV, a small sphere of it in water absorbs with its most prominent peak at 0.57 eV, where its cross-section for each volume is 5.7 μm² per μm³ and ε is −2.6 + 5.2i for the polarisation that absorbs most. By 5 eV that cross-section has risen further, to 38. The sphere's plasmon needs ε₁ near −3.5 and a small ε₂.", "From 0.68 eV to 0.79 eV the crystal is hyperbolic: ε₁ is negative for one polarisation and positive for another, and in both larger in size than ε₂. The loss matters least at 0.72 eV, where ε is −19 + 13i along a, 9.9 + 11i along b and 6.0 + 4.0i along c. Its lower end is set by the positive ε₁, and just beyond it ε is 3.7 + 4.2i along c. Its upper end is set by the negative ε₁, and just beyond it ε is −11 + 11i along a."]}, "run_times": {"this_property": ["r²SCAN single point with independent-particle optics (8 atoms, 504 k-points, 252-point k-mesh for the optics, 111 bands, k·p interpolation between the k-points): 2.6 min on 4 vCPUs (Intel Xeon)."]}}